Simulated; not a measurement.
{"formula": "Y4C3", "space_group": "I-43d", "property": "relaxed structure and formation energy", "method": {"name": "r²SCAN", "program": "dft", "known_error": "On alloys and other crystals with few anions or none in our tests, it missed measured formation enthalpies by 0.05 eV per atom and volumes by 1.5% on average. Its competing phases and elements may have used one too. Put on one zero, their energies agreed within 0.13 meV per atom in nine of ten, but about one magnetic run in fifty ended in another state."}, "notes": ["A learned potential took the relaxation's first steps, and DFT finished it. No distortion of lower symmetry was looked for, except any that an order of spins or orbitals brings, so the crystal may be unstable against one.", "The hull is built from a list of measured and predicted phases of these elements, in the same method. Most of those were relaxed by a learned potential and then loosely by DFT, which in a few left the potential's cell as it was.", "In our tests the cohesive energies of 22 transition metals missed by 0.4 eV per atom on average, and a compound carries its elements' errors in proportion.", "The formation energy is relative to hcp Y (ferromagnetic in r²SCAN, unlike the real metal; the moments lower that metal by about 40 meV per Y atom) and graphite.", "Our list of phases has no other structure of this formula, so none was compared.", "In an intermetallic compound, boride, carbide or silicide of a transition metal, the gap in r²SCAN can be too wide as well as too narrow."], "structure": {"cell": {"a": 7.879}, "sites": [["Y", "16c", 0.0447, 0.0447, 0.0447], ["C", "12a", 0.375, 0, 0.25]], "relaxed_in": "r²SCAN", "before_relaxation": {"source": "a calculated one from the Alexandria database", "space_group": "I-43d", "cell": {"a": 7.91}, "sites": [["Y", "16c", 0.0445, 0.0445, 0.0445], ["C", "12a", 0.375, 0, 0.25]]}}, "values": {"formation_energy_eV_per_atom": -0.389, "energy_above_hull_meV_per_atom": 52, "cohesive_energy_eV_per_atom": 6.01, "band_gap_eV": 0.8, "gap_is_direct": true, "least_direct_gap_eV": 0.8, "density_g_per_cm3": 5.32, "volume_Å3_per_atom": 17.47, "magnetic_order": "none", "dimensions_of_bonding": 3, "is_polar": false, "nearest_neighbours_Å": {"Y–C": 2.43}, "neighbours": {"Y": "6 C (3 at 2.43 and 3 at 3.08 Å) and 11 Y (3 at 3.31, 2 at 3.41 and 6 at 3.55 Å)", "C": "8 Y (4 at 2.43 and 4 at 3.08 Å)"}, "lowest_mixture_of_other_formulas": [{"formula": "Y2C", "space_group": "R-3m", "share_of_atoms": 0.6, "formation_energy_eV_per_atom": -0.418, "structure_is_from": "the Materials Project"}, {"formula": "Y3C4", "space_group": "P4/mnc", "share_of_atoms": 0.4, "formation_energy_eV_per_atom": -0.475, "structure_is_from": "the Materials Project"}], "energy_above_that_mixture_meV_per_atom": 52}, "notes_on_the_results": {"notes": ["Through its 6 C, Y shares faces with 5 Y, edges with 6 Y, and corners with 15 Y (Y–C–Y 135 to 150°).", "The relaxed crystal is itself among the listed phases, one built by analogy with a form of Sc₄C₃.", "No moments survive from a start with parallel spins.", "The band gap is direct, at Γ."]}, "run_times": {"relaxation_and_ground_state": ["The learned potential PET-MAD, first guess at the structure, which DFT may not use (14 atoms): 14 s on 4 vCPUs (Intel Xeon).", "r²SCAN single point, 2 runs (14 atoms): 10 s (6×6×6 k-mesh) and 14 s (32 k-points, spin-polarised) on 4 vCPUs (AMD EPYC).", "r²SCAN relaxation (14 atoms, 5×5×5 k-mesh, 2 steps): 6 s on 4 vCPUs (AMD EPYC).", "r²SCAN single point with band energies, 3 runs (14 atoms, 5×5×5 k-mesh): from 6 s (bands at 2 k-points) to 14 s (bands at 29 k-points) on 4 vCPUs (AMD EPYC), summing to 31 s.", "Together these used 5.0 vCPU-minutes."]}}